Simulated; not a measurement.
{"formula": "Zr2TiAl", "space_group": "Fm-3m", "property": "shifts of the vibrations at Γ with pressure", "method": {"name": "harmonic modes at Γ, from force constants by displacements in r²SCAN, in cells with 2% less and more volume, with the shape and atoms relaxed, in the same magnetic order", "program": "The DFT code, with our own scripts for the modes and their slopes", "known_error": "In our only test on a metal, Sb, the slope was nearly twice the measured one, while in 14 insulators without moments, half of 62 measured slopes, all under 10 cm⁻¹ per GPa, were met within 0.4."}, "notes": ["A Grüneisen parameter is −d ln ν/d ln V, and a slope is that times the frequency over the bulk modulus, both at zero pressure and 0 K.", "In our tests on 20 non-magnetic metals in r²SCAN, 1.5 times the k-points along each axis changed the highest line's Grüneisen parameter by 3% or less in 18, and by 10 and 14% in the other two.", "In our tests, two codes' Grüneisen parameters differed by up to 0.15 for lines above 170 cm⁻¹, and mostly by up to 0.4 for those from 90 to 150, and none under 90 was compared.", "The k-points can move a metal's low modes far: in our tests a denser mesh raised one by half in one metal, and made a large imaginary one real in another.", "The remaining notes are on the crystal's structure and ground state.", "A real form can lie above another if it is made at high pressure or temperature. DFT can also misrank two forms, as r²SCAN puts rutile above anatase, and hcp Co above bcc.", "r²SCAN can give a metal moments that are too large, or that the real one lacks, and can choose the wrong order."], "caution": "Some of these results are doubtful; see the notes after them.", "structure": {"cell": {"a": 6.855}, "sites": [["Zr", "8c", 0.25, 0.25, 0.25], ["Ti", "4a", 0, 0, 0], ["Al", "4b", 0.5, 0.5, 0.5]], "relaxed_in": "r²SCAN", "starting_structure": "a calculated one from the Materials Project"}, "values": {"highest_mode_slope_cm-1_per_GPa": 4.0, "highest_mode_gruneisen_parameter": 1.49, "least_gruneisen_parameter_of_modes_from_50_cm-1": 1.07, "modes": [{"frequency_cm-1": 172, "symmetry": "T2g", "allowed_in": "Raman", "gruneisen_parameter": 1.64, "slope_cm-1_per_GPa": 2.7, "kinetic_energy_and_motion": "Zr 100%"}, {"frequency_cm-1": 176, "symmetry": "T1u", "allowed_in": "infrared", "gruneisen_parameter": 1.07, "slope_cm-1_per_GPa": 1.8, "kinetic_energy_and_motion": "Ti 79%"}, {"frequency_cm-1": 276, "symmetry": "T1u", "allowed_in": "infrared", "gruneisen_parameter": 1.49, "slope_cm-1_per_GPa": 4.0, "kinetic_energy_and_motion": "Al 80%, Zr 18%"}], "bulk_modulus_GPa": 103}, "ground_state": {"method": "r²SCAN", "program": "dft", "energy_above_hull_meV_per_atom": 69, "magnetic_order": "ferromagnetic"}, "notes_on_the_results": {"notes": ["If it's really a metal, free electrons largely hide the infrared lines.", "A separate calculation of its harmonic spectrum, by frozen waves, found no imaginary mode at its own wavevectors.", "The remaining notes are on the crystal's structure and ground state.", "Another structure of this formula, one from Alexandria in space group P4/mmm, lies 39 meV per atom below the crystal."]}, "run_times": {"this_property": ["r²SCAN relaxation in a fixed cell, 3 runs (4 atoms, 14×14×14 k-mesh, spin-polarised, 1 step): 7 to 11 s each on 16 vCPUs, summing to 26 s.", "r²SCAN finite-difference Γ-point phonons with their ground state, 3 runs (4 atoms, 14×14×14 k-mesh, spin-polarised): 37 to 80 s each on 16 vCPUs, summing to 2.7 min.", "Together these used 50 vCPU-minutes."]}}